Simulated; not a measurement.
{"formula": "NH4F", "space_group": "P-43m", "property": "spin–orbit splittings at the band edges", "method": {"name": "r²SCAN with spin–orbit coupling", "program": "dft", "known_error": "In our tests on 11 semiconductors with no atom heavier than tellurium, r²SCAN's split-off energies were typically 5% under the measured ones (in Carrier and Wei, arXiv:cond-mat/0403409), while its gaps are usually too narrow, and its spin splittings have had only one test against measurement (Sakano et al., arXiv:1205.3005)."}, "notes": ["The bands, and so the gap, were made self-consistent with spin–orbit coupling, with no atom moved.", "The remaining notes are on the crystal's structure and ground state.", "In a crystal of molecules, the gap in r²SCAN+rVV10 was typically 35 to 45% narrower than by G₀W₀ in our tests."], "structure": {"cell": {"a": 3.241}, "sites": [["N", "1a", 0, 0, 0], ["H", "4e", 0.1847, 0.1847, 0.1847], ["F", "1b", 0.5, 0.5, 0.5]], "relaxed_in": "r²SCAN+rVV10", "starting_structure": "a calculated one from the Materials Cloud three-dimensional crystals database, as copied in the data set Massive Atomic Diversity"}, "values": {"r²SCAN_gap_without_the_coupling_eV": 7.51, "r²SCAN_gap_with_the_coupling_eV": 7.49, "valence_top_at": "Γ", "conduction_bottom_at": "Γ", "valence_split_off_energy_eV": 0.058, "valence_spin_splitting_meV": 0, "conduction_spin_splitting_meV": 0, "conduction_spin_splitting_coefficient_α_eV_Å": "under 0.05"}, "ground_state": {"method": "r²SCAN+rVV10", "program": "dft", "energy_above_hull_meV_per_atom": 0, "magnetic_order": "none"}, "notes_on_the_results": {"notes": ["Without the coupling, the valence edge at Γ is a threefold level. With it, the edge there is fourfold, counting spins, and a twofold level lies 58 meV lower, which is the split-off energy.", "Without the coupling, the conduction edge isn't a threefold level that lies clear of the other bands, so it gets no split-off energy.", "Spins at the valence edge: the band's two branches lie within 1 meV of each other. At Γ the level is fourfold, or nearly, so no one linear coefficient describes it.", "Spins at the conduction edge: the band's two branches lie within 1 meV of each other. Near Γ they have no splitting that is linear in k, or one with a coefficient under 0.05 eV Å."]}, "run_times": {"this_property": ["r²SCAN single point, 2 runs (6 atoms): 4 s (256 k-points) and 4 s (1,024 k-points) on 4 vCPUs (AMD EPYC).", "r²SCAN single point with band energies, 2 runs (6 atoms, 256 k-points): 4 s (bands at 2 k-points) and 6 s (bands at 78 k-points) on 4 vCPUs (AMD EPYC).", "r²SCAN+SOC single point with band energies (6 atoms, 256 k-points, with a search for the band edges over many further k-points): 6 s on 4 vCPUs (AMD EPYC).", "Together these used 96 vCPU-seconds."]}}